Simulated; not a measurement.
{"formula": "Sc2RhIr", "space_group": "P4/mmm", "property": "Mössbauer parameters", "of": {"nucleus": "193Ir"}, "method": {"name": "r²SCAN", "program": "dft", "known_error": "These runs use's own PAW data, which differ from the ground state's."}, "notes": ["Spin–orbit coupling is left out, which can move the gradients at and beside Ir. In our tests it moved some heavy elements' by next to nothing, and Bi's in Bi₂Se₃ by over half."], "values": {"sites": {"Ir": {"isomer_shift_mm_per_s": 1.17, "quadrupole_splitting_mm_per_s": -0.18, "Vzz_1e21_V_per_m2": -1.17, "asymmetry": 0, "Vzz_axis": "along c"}}}, "structure": {"cell": {"a": 3.208, "c": 6.432}, "sites": [["Sc", "2g", 0, 0, 0.2494], ["Rh", "1c", 0.5, 0.5, 0], ["Ir", "1d", 0.5, 0.5, 0.5]], "relaxed_in": "r²SCAN", "starting_structure": "a calculated one from the Open Quantum Materials Database"}, "ground_state": {"method": "r²SCAN", "program": "dft", "energy_above_hull_meV_per_atom": 11, "magnetic_order": "none"}, "notes_on_the_results": {"notes": ["The parameters are for atoms at rest. Velocities are for the γ ray of 73 keV. The splitting has the sign of eQVzz, for the ground level's tabulated quadrupole moment Q of +751 mb (Stone, IAEA, INDC(NDS)-0833, 2021).", "By Löwdin's projections in the DFT code, Ir's d orbitals hold 8.12 electrons, and dxy + dx²−y² − (dxz + dyz)/2 − dz² is −0.03, with z along the axis of Vzz. These counts move charge from anions to cations, so they compare only between sites with like neighbours, and to about 0.03 electron. A positive imbalance makes Vzz more positive, but uneven p orbitals, which aren't counted, often outweigh it.", "The isomer shift is against Ir metal, from the density at the nucleus by a straight line that is fitted to the measured shifts of 7 sites. So few sites make the known error itself unsure, and five of them are complex ions, which we calculated in salts of our own choice.", "The remaining notes are on the crystal's structure and ground state.", "The crystal lies 11 meV per atom above another structure of this formula, one from the Materials Project in space group Fm-3m."]}, "run_times": {"this_property": ["r²SCAN single point with electric field gradients (4 atoms, 15,000 k-points): 70 s on 4 vCPUs (Intel Xeon).", "r²SCAN single point with electric field gradients on a coarser k-mesh as a check (4 atoms, 5,832 k-points): 52 s on 4 vCPUs (Intel Xeon).", "r²SCAN single point (4 atoms, 3,150 k-points): 26 s on 4 vCPUs (Intel Xeon).", "Together these used 9.9 vCPU-minutes."]}}